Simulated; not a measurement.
{"formula": "SrNi3", "space_group": "Pmmn", "property": "magnetic ground state among collinear orders", "method": {"name": "r²SCAN", "program": "dft", "known_error": "On metals of V to Ni other than oxides and halides in our tests, it told rightly whether a magnet has a net moment or is an antiferromagnet in 82 of 96, made strong magnets' net moments 14% too large on average, and gave moments to 13 of 22 that have no magnetic order. Its competing phases and elements may have used any of our builds. Put on one zero, their energies agreed within 0.13 meV per atom in nine of ten, but about one magnetic run in fifty ended in another state."}, "notes": ["The moments are spins alone, and a site's is that within a sphere whose radius is about 0.4 of its atom's shortest bond.", "A label such as Ni1 counts that element's sites, in the structure's order.", "Moments that are too large can reverse the polarisation's sign, as they do in iron.", "In our tests r²SCAN made most magnetic metals' net moments too large, a few by over half. A weak moment can be several times too large, and even a large one may not be real."], "caution": "Some of these results are doubtful; see the notes after them.", "structure": {"origin_choice": 2, "cell": {"a": 4.011, "b": 6.628, "c": 5.474}, "sites": [["Sr", "2a", 0.25, 0.25, 0.1053], ["Ni", "2b", 0.25, 0.75, 0.402], ["Ni", "4e", 0.25, 0.0652, 0.5871]], "relaxed_in": "r²SCAN", "starting_structure": "a calculated one from the Alexandria database"}, "values": {"magnetic_order": "ferromagnetic", "kind_of_order_is_decided_in_this_method": false, "net_moment_μB_per_formula_unit": 1.19, "magnetisation_T": 0.19, "site_moments_μB": {"Sr": -0.03, "Ni1": 0.6, "Ni2": 0.46}, "spin_polarisation_at_fermi_level_percent": -40, "list_of_orders": [{"order": "spins opposed in none of the Ni1–Ni2 pairs at 2.35 Å, none of the Ni1–Ni1 pairs at 4.02 Å, all of the Ni1–Ni2 pairs at 4.93 Å and all of the Ni1–Ni1 pairs at 5.47 Å", "energy_meV_per_magnetic_atom": -0.6}, {"order": "parallel spins", "energy_meV_per_magnetic_atom": 0}, {"order": "spins opposed in none of the Ni1–Ni2 pairs at 2.35 Å, 1/3 of the Ni1–Ni1 pairs at 4.02 Å, none of the Ni1–Ni2 pairs at 4.93 Å and none of the Ni1–Ni1 pairs at 5.47 Å (0.4 μB on only 2/3 of the Ni)", "energy_meV_per_magnetic_atom": 15.4}]}, "ground_state": {"method": "r²SCAN", "program": "dft", "energy_above_hull_meV_per_atom": 33}, "notes_on_the_results": {"notes": ["By their coarse meshes of k-points, the list's energies can be several meV off.", "The polarisation is averaged over about 0.1 eV, and is negative since it favours the minority spin.", "Another structure of this formula, one from Alexandria in space group P6_3/mmc, lies 6 meV per atom below the crystal.", "The magnetic order is undecided, since the lowest states are too close to rank with confidence. One of them has opposed spins and no net moment, and the values are for another.", "No state is clearly lower than this one, of those found from 28 collinear starts. The list's distances and energies, per Ni, are from rougher runs with fewer k-points, on the structure relaxed from parallel spins. With the full k-points, and relaxed only where that promised a gain, the best other state lies 0.2 meV per Ni lower. That is so slight that parallel spins are shown by convention. The list leaves out further states, from +17.9 up."]}}